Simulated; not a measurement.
{"step": "CH2CHCHCH2* + O* → CH2CHCCH2* + OH*", "face": "Mo(110)", "about": "Part of a network of reactions for the thermal atomic layer deposition of Mo on itself. The slab was cut from the crystal at rev-vdW-DF2's lattice (a = 3.149 Å), and is 6.7 Å thick, with its lowest 50% of atoms held. In rev-vdW-DF2's tests of this slab with Cl, CO and an adatom, a finer k-mesh than the energies' moved an energy of adsorption by up to 0.03 eV (1.5%), a wider cell (where the site was the same) by 0.02 eV (0.8%), and more held layers by 0.02 eV (0.9%), where the percentages are of those energies' mean size. ", "method": "Plane-wave PAW DFT in our DFT code. rev-vdW-DF2 made the structures and vibrations, from starts that learned potentials proposed, and r²SCAN+rVV10, optB88-vdW and RPBE are single points on those structures. optB88-vdW is close kin to rev-vdW-DF2, so their agreement shows little, and RPBE has no dispersion, so it binds large fragments too weakly. A star marks what is adsorbed. Each fragment is alone in its cell on a clean face, where a film that grows is crowded and rough. Energies are electronic, with no zero-point energy unless they say so. The slab is Mo64, with its lowest 32 atoms held, in a cell of 1.12 nm² by 22.5 Å, with a dipole correction. Its k-mesh is 2×2 shifted for structures and 3×3 for energies, which are extrapolated from a Gaussian smearing of 0.2 eV. Each energy had a search for lower electronic states. rev-vdW-DF2's also tested for a magnet, and the other methods have spin only where it found one. Wavenumbers are with the slab held still, so by the reduced mass the stretch of a bond to one of its atoms is too low, by up to about half where that atom is much the lighter. Reactants and products are each at their lowest found, and apart, from runs that aren't among those timed here. Atoms count as bonded within 1.22 times the sum of their covalent radii plus 0.1 Å, and hollows of different stacking aren't told apart.", "search": "The learned potential PET-MAD began 18 scans and 40 guesses with the bonds half made, and refined the lowest, which it also tried at 24 other places. Another learned potential climbed from 32 copies of the lowest tops. DFT tried 3 of the lowest paths, and a lower one may exist. Moves between sites and conformers are taken to be faster than the step. One calculator jumped between all these structures, which is the likely cause of any warning on its trajectory's energy.", "known_errors": ["Against 15 barriers of small molecules on Ru, Rh, Ir and NiAl, derived from measurements (three are those of functionals that match molecular beams, one of them RPBE), the mean absolute error was 0.41 eV (46% of the mean size) in rev-vdW-DF2, 0.50 (55%) in r²SCAN+rVV10, 0.35 (39%) in optB88-vdW and 0.16 (18%) in RPBE. On average rev-vdW-DF2 put the 7 from the gas 0.56 eV (77%) too low, the 5 splittings on the surface 0.29 eV (31%) too low and the 3 recombinations 0.28 eV (22%) too high. In rev-vdW-DF2, 29 differences between them of over 0.2 eV (0.87 on average) were 58% off, and 86% had the right sign. So rev-vdW-DF2 missed our pass mark (0.2 eV and 25%, with differences under 50% off and 85% right in sign). RPBE met it. Trends between faces are barely tested. No measured case had a halogen, a precursor or a large ligand, or was on Mo or a silicide.", "A random 162 steps were searched again on PET-MAD alone, about three times as hard and from another seed. In rev-vdW-DF2 its top was over 0.1 eV lower (about 14% of a typical barrier) in 24, and that much higher in 11. Only 10 of the lower ones were converged saddles that lead to the products, and those were at most 0.5 eV lower.", "As a test of the program alone, VASP made r²SCAN+rVV10 single points on the same structures for 1099 steps of smaller fragments without spin. Its barriers differed from our DFT code's by a mean 0.004 eV (0.6% of their mean size), and by at most 0.03."], "outcome": "The top is a saddle that was converged on DFT's forces, with a negative curvature along its mode. DFT relaxations from its two sides gave the structures before and after it. Those could stop at 0.05 eV/Å, so either may be a shelf and no true minimum.", "top_above_the_reactants_eV": {"rev-vdW-DF2": 1.38, "r²SCAN+rVV10": 1.47, "optB88-vdW": 1.43, "RPBE": 1.42, "range": "0.09 eV, 6% of their mean size (0.09 eV without RPBE)"}, "reaction_energy_eV": {"rev-vdW-DF2": 0.56, "r²SCAN+rVV10": 0.55, "optB88-vdW": 0.57, "RPBE": 0.57, "range": "0.02 eV, 4% of their mean size (0.02 eV without RPBE)", "signs": "agree"}, "rates": {"about": "By transition-state theory, at kT/h over the highest in free energy of the top and the two sides, with no tunnelling, diffusion or count of equivalent paths. Where two fragments meet, a constant is per site, and is to be multiplied by both coverages. The adsorbate's atoms vibrate harmonically on a rigid slab, with imaginary modes and those under 50 cm⁻¹ raised to that, which understates the entropy of what is loosely bound.", "°C": [200, 300, 400], "forward": {"rev-vdW-DF2_zero_point_change_to_the_top_eV": -0.12, "rev-vdW-DF2_prefactor_over_the_top_at_300_°C_per_s": "8.6e+12", "log10_rate_constant_per_s": {"rev-vdW-DF2": [-0.5, 1.9, 3.6], "r²SCAN+rVV10": [-1.5, 1.0, 2.9], "optB88-vdW": [-1.1, 1.4, 3.2], "RPBE": [-1.0, 1.5, 3.2], "range": [1.0, 0.9, 0.7], "range_without_RPBE": [1.0, 0.9, 0.7]}}, "backward": {"rev-vdW-DF2_zero_point_change_to_the_top_eV": -0.12, "rev-vdW-DF2_prefactor_over_the_top_at_300_°C_per_s": "5.9e+12", "log10_rate_constant_per_s": {"rev-vdW-DF2": [5.3, 6.7, 7.6], "r²SCAN+rVV10": [4.3, 5.8, 6.8], "optB88-vdW": [4.9, 6.3, 7.2], "RPBE": [5.0, 6.3, 7.3], "range": [1.0, 0.9, 0.8], "range_without_RPBE": [1.0, 0.9, 0.8]}}}, "in_rev-vdW-DF2": {"apart": {"CH2CHCHCH2*": "C to 3 Mo; H to 1 Mo (×2); C to 1 Mo; C to 2 Mo (×2)", "O*": "O to 3 Mo", "CH2CHCCH2*": "C to 2 Mo; C to 3 Mo (×2); C to 1 Mo; H to 1 Mo", "OH*": "O to 3 Mo"}, "along_the_path": {"before": {"eV_against_the_top_on_the_structures_mesh": -1.07, "parting_C4–H5_Å": 1.12, "forming_H5–O11_Å": 2.23, "bonded": "C to 1 Mo (×2); C to 2 Mo; H to 1 Mo (×2); C to 3 Mo; O to 3 Mo"}, "top": {"eV_against_the_top_on_the_structures_mesh": 0.0, "parting_C4–H5_Å": 1.59, "forming_H5–O11_Å": 1.28, "bonded": "C to 2 Mo (×2); H to 1 Mo (×2); C to 1 Mo; C to 3 Mo; O to 3 Mo"}, "after": {"eV_against_the_top_on_the_structures_mesh": -0.73, "parting_C4–H5_Å": 3.23, "forming_H5–O11_Å": 0.97, "bonded": "C to 2 Mo; C to 3 Mo (×2); C to 1 Mo; H to 1 Mo; O to 3 Mo"}}, "at_the_top": {"bonds_to_the_slab_Å": {"C1–Mo(s)": [2.29, 2.53], "C4–Mo(s)": [2.18, 2.42], "H5–Mo(s)": [1.94], "C6–Mo(s)": [2.23], "C8–Mo(s)": [2.38, 2.43, 2.47], "H10–Mo(s)": [2.05], "O11–Mo(s)": [2.09, 2.15, 2.24]}, "own_bonds_Å": {"C1–C4": 1.48, "C4–C6": 1.43, "C6–C8": 1.48, "C8–H10": 1.16}, "bader_charge_e": -2.03, "bader_charges_e": {"C1": -0.36, "C4": -0.45, "C6": -0.15, "C8": -0.41, "O11": -1.09}, "work_function_eV": {"clean": 4.84, "with_it": 4.35}, "d_band_centre_of_the_bonded_atoms_when_clean_eV": -0.21, "largest_move_of_a_slab_atom_Å": 0.15, "wavenumbers_cm-1": "1554i 177 225 238 303 319 326 350 384 428 451 476 490 518 653 761 885 962 991 1015 1028 1080 1116 1198 1325 1337 1362 1488 2367 2686 2885 2914 3033", "structure_Å": "C1 0.00 0.00 1.96; H2 0.60 0.57 2.69; H3 -1.08 0.18 2.23; C4 0.30 -1.44 1.78; H5 -1.05 -2.28 1.79; C6 1.43 -2.16 2.28; H7 2.11 -1.74 3.02; C8 1.60 -3.56 1.84; H9 2.40 -4.10 2.41; H10 0.63 -4.17 2.01; O11 -2.16 -2.79 1.40; Mo(s) 1.12 0.63 0.06; Mo(s) -1.56 0.70 0.09; Mo(s) 1.99 -1.97 0.12; Mo(s) -0.71 -1.93 -0.09; Mo(s) 3.02 -4.49 0.05; Mo(s) 0.32 -4.54 0.01; Mo(s) -2.41 -4.47 0.08; Mo(s) -3.46 -1.84 0.06"}}, "run_times": ["a search for a fragment's poses with the learned potential PET-MAD (74 atoms): 251 s on 16 vCPUs (AMD EPYC).", "a search for a step's saddles with the learned potential PET-MAD (75 atoms): 949 s on 16 vCPUs (Intel Xeon).", "rev-vdW-DF2 search for a saddle and its ends in our DFT code, with the learned potential PET-MAD choosing the steps (75 atoms): 809 s on 16 vCPUs (AMD EPYC).", "rev-vdW-DF2 relaxation of a slab in our DFT code (64 atoms): 29 s on 16 vCPUs (AMD EPYC).", "rev-vdW-DF2 single point on a slab in our DFT code, with a search for lower electronic states, 3 runs (64 to 75 atoms): 19 to 330 s each on 16 vCPUs (AMD EPYC).", "r²SCAN+rVV10 single point on a slab in our DFT code, with a search for lower electronic states, 2 runs (64 to 75 atoms): 123 to 424 s each on 16 vCPUs (AMD EPYC, Intel Xeon).", "optB88-vdW single point on a slab in our DFT code, with a search for lower electronic states, 2 runs (64 to 75 atoms): 37 to 138 s each on 16 vCPUs (AMD EPYC, Intel Xeon).", "RPBE single point on a slab in our DFT code, with a search for lower electronic states, 2 runs (64 to 75 atoms): 32 to 49 s each on 16 vCPUs (AMD EPYC).", "searches for saddles and their ends with a learned potential, and not DFT (75 atoms): 12 s on one shared H100.", "rev-vdW-DF2 force constants of an adsorbate by finite differences in our DFT code, 2 runs (75 atoms): 512 to 1,597 s each on 16 vCPUs (AMD EPYC, Intel Xeon)."]}